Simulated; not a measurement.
{"formula": "C12H5Cl5", "space_group": "P-1", "property": "Bader charges", "method": {"name": "r²SCAN+rVV10, with Bader's analysis of the density", "program": "our DFT code", "known_error": "In our tests on over 100 crystals, our DFT code's and VASP's mean charges of an element differed by 0.01 e in the median, and by about 0.3 e at most, in perchlorates, where our DFT code's match a calculation with all the electrons."}, "notes": ["Sites are numbered by element in the order of the structure's list, and are given only where an element's atoms differ by 0.05 e or more.", "A Bader charge is not an oxidation state: in a salt it's usually smaller, and in an alloy it also counts how the atoms share the space.", "Our own script averages the atoms' charges, and gives any maximum of the density on a bond between two like atoms of a non-metal or metalloid to those atoms.", "The remaining notes are on the crystal's structure and ground state.", "In a crystal of molecules, the gap in r²SCAN+rVV10 was typically 35 to 45% narrower than by G₀W₀ in our tests."], "values": {"mean_charges_e": {"C": 0.05, "H": 0.09, "Cl": -0.22}, "charges_of_unlike_sites_e": {"C1": 0.04, "C2": 0.14, "C3": 0.01, "C4": 0.11, "C5": 0.1, "C6": -0.01, "C7": 0.02, "C8": 0.03, "C9": 0.05, "C10": 0.04, "C11": 0.05, "C12": 0.06, "Cl1": -0.19, "Cl2": -0.24, "Cl3": -0.22, "Cl4": -0.24, "Cl5": -0.21}, "mean_basin_volumes_Å3": {"C": 9.9, "H": 6.3, "Cl": 29.5}}, "structure": {"cell": {"a": 6.651, "b": 7.866, "c": 11.992, "alpha": 89.87, "beta": 76.73, "gamma": 84.56}, "sites": [["C", "2i", 0.0493, 0.1875, 0.2838], ["C", "2i", 0.0487, 0.2269, 0.4855], ["C", "2i", 0.1399, 0.1183, 0.1666], ["C", "2i", 0.1432, 0.1586, 0.3762], ["C", "2i", 0.1441, 0.677, 0.4974], ["C", "2i", 0.1414, 0.7129, 0.6959], ["C", "2i", 0.1581, 0.2301, 0.075], ["C", "2i", 0.1921, 0.9431, 0.1459], ["C", "2i", 0.2289, 0.1648, 0.9641], ["C", "2i", 0.2386, 0.6472, 0.5882], ["C", "2i", 0.2591, 0.8832, 0.0336], ["C", "2i", 0.2797, -0.0085, 0.9411], ["H", "2i", 0.1178, 0.366, 0.0901], ["H", "2i", 0.1754, 0.8543, 0.2156], ["H", "2i", 0.2162, 0.6893, 0.7667], ["H", "2i", 0.3348, 0.9428, 0.8542], ["H", "2i", 0.388, 0.5732, 0.5745], ["Cl", "2i", 0.1708, 0.199, 0.5964], ["Cl", "2i", 0.2533, 0.3024, 0.8497], ["Cl", "2i", 0.2664, 0.5932, 0.3633], ["Cl", "2i", 0.3155, 0.6656, 0.0061], ["Cl", "2i", 0.3838, 0.0449, 0.357]], "relaxed_in": "r²SCAN+rVV10", "starting_structure": "a measured one from the Crystallography Open Database"}, "ground_state": {"method": "r²SCAN+rVV10", "program": "our DFT code", "energy_above_hull_meV_per_atom": 226, "magnetic_order": "none"}, "notes_on_the_results": {"notes": ["The basins leave out 2% of the cell, where the density is under 0.001 electrons per bohr³.", "The remaining notes are on the crystal's structure and ground state.", "Its volume ends 5% smaller than in the measured structure from which it began. The calculation leaves out thermal and zero-point expansion."]}, "run_times": {"this_property": ["Our DFT code, r²SCAN+rVV10 single point with Bader charges (44 atoms, 72 k-points): 36 s on 16 vCPUs (AMD EPYC)."]}}